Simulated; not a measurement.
{"formula": "BiRhS", "space_group": "P2_13", "property": "point defect", "of": {"defect": "As on S's site"}, "method": {"name": "r²SCAN supercell at one k-point, searched from several starting structures in PBEsol, corrected for its size, and set against HSE06's band edges", "program": "VASP 6.6.1, with our DFT code for the band edges and the permittivity, and pydefect 0.10.1 for the correction", "known_error": "Twenty-four acceptors' levels were 0.26 eV from measured ones on average, and mostly too deep; formation energies were 0.5 eV off for Schottky and Frenkel pairs, nearly all in halides, and a like calculation of neutral oxygen vacancies was 0.8 eV off."}, "notes": ["Charges from +1 to −1 were calculated, in a supercell of 48 atoms whose images lie 10.7 Å apart. There, at one mean-value k-point, away from Γ, VASP relaxed six defect structures with PBEsol, and then, with r²SCAN, the best at each charge that the defect held. A relaxation stops, often at its first step in the second functional, once it is predicted to gain under 4 meV more in the first or 8 meV in the second, and that gain is counted. One that runs out of steps may have up to 50 meV left. The size correction (after Kumagai and Oba) uses a static permittivity of 32.", "This method can miss carriers that trap themselves on low-spin Co in its oxides, so it may miss one on Rh here, and a shallow level may in truth be deep.", "Only the nearest neighbours are listed, so longer bonds may be left out.", "The remaining notes are on the crystal's structure and ground state.", "Without spin–orbit coupling, the gap in r²SCAN of a compound of Pb, Bi or Po can be far wider than the real one, as it is in PbTe and Bi₂Te₃.", "With spin–orbit coupling a gap in r²SCAN is usually too narrow, so it needn't be nearer the real one than the gap without."], "structure": {"cell": {"a": 6.183}, "sites": [["Bi", "4a", 0.3723, 0.3723, 0.3723], ["Rh", "4a", 0.0205, 0.0205, 0.0205], ["S", "4a", 0.6185, 0.6185, 0.6185]], "relaxed_in": "r²SCAN", "starting_structure": "a calculated one from the Materials Project"}, "values": {"host_band_gap_eV": 0.94, "stable_charges": [0, -1], "transition_levels": [{"charges": "0/-1", "above_valence_band_eV": 0.01, "below_conduction_band_eV": 0.93, "kind": "shallow acceptor"}], "formation_energy_with_fermi_level_at_valence_band_top_eV": {"0": 1.23, "-1": 1.24}, "formation_energy_with_fermi_level_in_mid_gap_eV": 0.77, "growth_for_these_energies": {"favours_the_defect": "most", "chemical_potentials_from_elements_at_0_K_eV": {"As": -0.74, "S": -0.83}, "in_equilibrium_with": ["solid RhBi₂ from the Materials Project", "solid RhAsS (structure by analogy)"]}}, "ground_state": {"method": "r²SCAN", "program": "our DFT code", "energy_above_hull_meV_per_atom": 0, "magnetic_order": "none"}, "notes_on_the_results": {"notes": ["Aligned by the mean electrostatic potential, HSE06's valence-band top lies 0.30 eV below r²SCAN's, and its conduction-band bottom 0.05 eV above r²SCAN's, whose gap is 0.60 eV with the supercell's settings. These values leave out spin–orbit coupling, which narrows the ground state's gap by 0.14 eV. Unless it is said below, a deep level stays put while those edges move, so its depth changes by that edge's shift.", "The level (0/−1) is shallow: no deeper state of its hole was found by a search that began in PBEsol, and a hydrogen-like model with a calculated band mass of 0.46 free-electron masses binds it by under 0.01 eV.", "At a charge of −1, it has 3 Rh at 2.48 Å and 1 Bi at 2.69 Å, where S had 3 Rh at 2.47 Å and 1 Bi at 2.64 Å."]}, "run_times": {"this_property": ["Our DFT code, HSE06 single point with band energies (12 atoms, 54 k-points, bands at 4 k-points): 71 s on 16 vCPUs (AMD EPYC).", "Our DFT code, HSE06 single point (12 atoms, 54 k-points): 29 s on 16 vCPUs (AMD EPYC).", "Our DFT code, r²SCAN single point with band energies (12 atoms, 5×5×5 k-mesh, bands at 4 k-points): 12 s on 4 vCPUs (AMD EPYC).", "Our DFT code, r²SCAN DFPT Γ-point phonons, permittivity and Born charges with their ground state (12 atoms, 5×5×5 k-mesh, further k-points of its own for the field's response): 50 s on 16 vCPUs (AMD EPYC).", "pydefect, finite-size charge corrections, 5 runs: 2 s each on 4 vCPUs (Intel Xeon), summing to 10 s.", "Its runs, timed or not, include those on the perfect crystal, and any on an element, but not those behind its hull of competing phases."]}}